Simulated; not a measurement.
{"formula": "Ca3In2As4", "space_group": "Pnnm", "property": "point defect", "of": {"defect": "interstitial In"}, "method": {"name": "r²SCAN+rVV10 supercell at one k-point, searched from several starting structures in PBEsol, corrected for its size, and set against HSE06's band edges", "program": "VASP 6.6.1, with our DFT code for the band edges and the permittivity, and pydefect 0.10.1 for the correction"}, "notes": ["Charges from +3 to −3 were calculated, in a supercell of 72 atoms whose images lie 10.9 Å apart. There, at one mean-value k-point, away from Γ, VASP relaxed 18 defect structures with PBEsol, and then, with r²SCAN+rVV10, the best at each charge that the defect held. A relaxation stops, often at its first step in the second functional, once it is predicted to gain under 4 meV more in the first or 8 meV in the second, and that gain is counted. One that runs out of steps may have up to 50 meV left. The size correction (after Kumagai and Oba) uses a static permittivity of 16 to 24 by axis."], "caution": "Some of these results are doubtful; see the notes after them.", "values": {"host_band_gap_eV": 0.88, "stable_charges": [3, 2, 1, 0], "transition_levels": [{"charges": "+3/+2", "above_valence_band_eV": 0.21, "below_conduction_band_eV": 0.66}, {"charges": "+2/+1", "above_valence_band_eV": 0.3, "below_conduction_band_eV": 0.57}, {"charges": "+1/0", "above_valence_band_eV": 0.87, "below_conduction_band_eV": 0.01, "kind": "shallow donor"}], "formation_energy_with_fermi_level_at_valence_band_top_eV": {"+3": 1.46, "+2": 1.67, "+1": 1.97, "0": 2.84}, "formation_energy_with_fermi_level_in_mid_gap_eV": 2.41, "growth_for_these_energies": {"favours_the_defect": "most", "chemical_potentials_from_elements_at_0_K_eV": {"In": -0.12}, "in_equilibrium_with": ["solid CaIn₂As₂ (structure by analogy)", "solid Ca₃InAs₃ (structure by analogy)"]}, "opposite_growth": {"chemical_potentials_from_elements_at_0_K_eV": {"In": -0.73}, "in_equilibrium_with": ["solid Ca₅In₂As₆ (structure by analogy)", "solid CaAs₃ from the Materials Project"], "adds_to_formation_energy_eV": 0.61}, "unpaired_electrons": {"+3": 0, "+2": 1, "+1": 0}, "capture_of_a_carrier": {"charge_before": 2, "captures": "electron", "zero_phonon_line_eV": 0.57, "relaxation_energy_eV": 0.26, "mean_phonon_energy_meV": null, "huang_rhys_factor": null, "classical_barrier_to_nonradiative_capture_eV": null, "emission_peak_if_radiative_eV": 0.31, "emission_width_at_300_K_eV": 0.28}}, "structure": {"cell": {"a": 6.606, "b": 16.095, "c": 4.314}, "sites": [["Ca", "2a", 0, 0, 0], ["Ca", "4g", 0.2779, 0.1954, 0], ["In", "4g", 0.14, 0.4117, 0], ["As", "4g", 0.2289, 0.827, 0], ["As", "4g", 0.2576, 0.5708, 0]], "relaxed_in": "r²SCAN+rVV10", "starting_structure": "a calculated one from the Materials Project"}, "ground_state": {"method": "r²SCAN+rVV10", "program": "our DFT code", "energy_above_hull_meV_per_atom": 0, "magnetic_order": "none"}, "notes_on_the_results": {"notes": ["Aligned by the mean electrostatic potential, HSE06's valence-band top lies 0.13 eV below r²SCAN+rVV10's, and its conduction-band bottom 0.10 eV above r²SCAN+rVV10's, whose gap is 0.65 eV with the supercell's settings. Unless it is said below, a deep level stays put while those edges move, so its depth changes by that edge's shift.", "The level (+1/0) is shallow: no deeper state of its electron was found by a search that began in PBEsol, and a hydrogen-like model with a calculated band mass of 0.14 free-electron masses binds it by under 0.01 eV.", "At a charge of +3, it has 4 As at 2.56 to 2.72 Å and 1 Ca at 3.08 Å. At a charge of +2, with one unpaired electron and 40% of the atoms' spin on one In and one As, it has 4 As at 2.62 to 2.83 Å and 3 Ca at 2.97 to 3.17 Å, and one Ca atom has moved 0.7 Å away from it. At a charge of +1, it has 4 In at 3.01 Å, 6 As at 3.00 to 3.24 Å and 4 Ca at 3.28 to 3.49 Å.", "From its element at 0 K, whatever else that would form, it costs 0.13 eV less.", "At a charge of +2 the defect can capture an electron from the conduction-band bottom, which frees 0.57 eV. The atoms then rearrange, by 52.9 amu^½ Å in mass-weighted distance, and give 0.26 eV to phonons, so the emission peaks at 0.31 eV. Of that relaxation, 0.05 eV is the correction for the cell's size, mostly for the ions' polarisation beyond it. The motion and its forces are only those within the cell. An atom moves by 1.5 Å or more, so that distance is too long if a like site lies nearer. By the forces that set off that motion, the phonons' mean energy is 17 meV, and so the Huang–Rhys factor is 15. That makes the band 0.16 eV wide at half its height in the cold, and 0.28 eV at 300 K. The two states' parabolas cross 0.09 eV up, which is the classical barrier to capture without light. Any error in HSE06's gap passes into these energies. One pair of parabolas doesn't describe so long a move, so the phonons' energy, the Huang–Rhys factor and the barrier can't be trusted. In our tests in GaN, this method's emission peaks were 0.15 to 0.9 eV too low.", "That near the valence-band top, and at so high a charge, (+3/+2) may not lie in the gap at all, given the error of the correction for the cell's size.", "With the Fermi level at the valence-band top, the formation energy is 4.38 eV at a charge of −1, 5.79 eV at −2 and 7.18 eV at −3. By these runs those charges are never stable, and in a larger cell the defect may not keep them.", "The charge +2 is stable by only 0.04 eV, which is within this method's error, so it may not be stable at all. Each charge's spin was chosen at a k-point that splits degenerate levels, and in PBEsol unless another came close there, so a higher one may be the true one. Only its likeliest places were calculated, so a lower one may have been missed. Only the nearest neighbours are listed, so longer bonds may be left out.", "The remaining notes are on the crystal's structure and ground state.", "Learned potentials relaxed some other structures of this formula and put them higher, and DFT didn't calculate them, so one may still be lower.", "At its size, the gap in r²SCAN+rVV10 is typically 20 to 40% too narrow, by our tests, and can be under half the real one."], "on_the_method": {"known_error": "This sort of defect wasn't checked systematically, but donors' levels deeper than 0.1 eV were 0.4 eV from measured ones on average, and anion vacancies' 0.6 eV; formation energies were 0.5 eV off for Schottky and Frenkel pairs, nearly all in halides, and a like calculation of neutral oxygen vacancies was 0.8 eV off."}}, "run_times": {"this_property": ["Our DFT code, r²SCAN single point, 2 runs (18 atoms): 15 s (24 k-points) and 22 s (84 k-points) on 4 vCPUs (AMD EPYC).", "Our DFT code, r²SCAN single point with band energies (18 atoms, 48 k-points, bands at 90 k-points): 24 s on 16 vCPUs (AMD EPYC).", "Our DFT code, r²SCAN single point with band energies (18 atoms, 48 k-points, bands at 4 k-points): 20 s on 4 vCPUs (AMD EPYC).", "Our DFT code, HSE06 single point with band energies (18 atoms, 32 k-points, bands at 1 k-point): 1.9 min on 32 vCPUs (Intel Xeon).", "Our DFT code, r²SCAN single point with band energies (18 atoms, 64 k-points, bands at 4 k-points): 21 s on 4 vCPUs (AMD EPYC).", "Our DFT code, r²SCAN DFPT Γ-point phonons, permittivity and Born charges with their ground state (18 atoms, 84 k-points, further k-points of its own for the field's response): 8.8 min on 16 vCPUs (Intel Xeon).", "pydefect, finite-size charge corrections, 27 runs: 2 to 3 s each on 4 vCPUs (AMD EPYC), summing to 61 s.", "Its runs, timed or not, include those on the perfect crystal, and any on an element, but not those behind its hull of competing phases."]}}